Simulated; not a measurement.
{"material": "amorphous SiO₂/largely crystalline HfO₂ with an oxide layer of 50% Sr and 50% Ta", "family": "dipole layers between amorphous silica and largely crystalline hafnia", "design": {"dopant": "Ta", "codopant": "Sr", "share": 50}, "added_cations_1e14_per_cm2": {"Sr": 3.63, "Ta": 3.63}, "method": "Learned potentials made this structure. NEP89 quenched the two films, and PET-MAD relaxed them, and then, with every mass set to 25 u, melted the middle of the stack at 5000 K, held it at 3200 K for 4.5 ps, cooled it to 1400 K in 9 ps and then to 100 K, and relaxed it. r²SCAN at 500 eV (PAW, Γ point, dipole correction) then relaxed it for up to 12 steps, towards 0.12 eV/Å. Atoms tagged 0 stayed where the potentials put them, and those tagged 2 moved as one body. The undoped stacks' and crystalline oxides' values were calculated beforehand in the DFT code, with the same PAW files. A threshold shift is the vacuum step of a blank, which is the same stack with a layer of HfO₂, less this stack's.", "check_against_measurements": "This method missed its check: for six elements, differences between mean shifts were 0.32 V off, where 0.25 was allowed and predicting no change gives 0.44. That supports a large change's direction, and not its size. The other quantities are unchecked. Measured with Sr alone, in other stacks: the most negative of five caps of unknown dose (Kirsch et al., Applied Physics Letters, 2008), whose shifts were 0.25 to 0.6 V in size (Sivasubramani et al., VLSI Symposium 2007).", "limits": "There is no silicon channel, gate metal or fixed charge, and the layer was put at the interface by hand. The potentials have no explicit long-range electrostatics. PET-MAD's energies favour large dipoles more than r²SCAN's do, so it probably exaggerates differences between layers. The slab's free faces can set its gap. The melt's height is fixed by an assumed volume for each oxide, which the added thickness mostly repeats.", "note": "This is one small glass. Its step scatters from glass to glass by 0.6 to 1.2 V, depending on the layer, so only the mean of many is a prediction. A state's shares are as the DFT code divides it among the atoms, and another division would give other shares.", "zero_of_the_shifts": "The blank only adds HfO₂ to HfO₂, which should shift nothing, yet its vacuum step lies 0.26 ± 0.05 V from that of the stack with no layer, for an unknown cause. So the zero of these shifts is unsure by about that much, and those from the blank were mostly more negative than the measured ones.", "threshold_shift_of_all_cells_V": {"mean": -0.627, "standard_error": 0.074, "cells": 128, "mean_from_the_stack_with_no_layer": -0.362}, "r2SCAN": {"vacuum_step_hafnia_less_silica_eV": -0.53, "slab_gap_eV": 4.042, "highest_filled_state_shares": {"O": 0.95, "Si": 0.0, "Hf": 0.05, "Sr": 0.0, "Ta": 0.0}, "lowest_empty_state_shares": {"O": 0.46, "Si": 0.0, "Hf": 0.37, "Sr": 0.02, "Ta": 0.14}, "threshold_shift_V": -1.093, "largest_force_left_eV_per_angstrom": 0.061, "dopants": {"Sr": {"effective_coordination_number": 5.88, "oxygen_bond_angstrom": 2.565, "share_of_its_oxygens_on_Si": 0.32, "share_of_its_oxygens_on_Hf": 0.59}, "Ta": {"effective_coordination_number": 4.66, "oxygen_bond_angstrom": 1.906, "share_of_its_oxygens_on_Si": 0.25, "share_of_its_oxygens_on_Hf": 0.65}}, "Si_O_Si_bridges": 44, "oxygens_on_one_Si": 8, "O_O_bonds": 0}, "structure_from_the_learned_potentials": {"cell_angstrom": [10.5, 10.5, 29.0], "elements": "O Si O Si O O O Si Si Si Si O O O O O O O Si O O O O O O O O Si Si O O O Si Si Si Si O O O O O Si O Si Si O O Si O O O Si Si Si O O Si O O O O O O O O O O Si Si O O Si O O O O Hf O Hf O Hf O O O O O O O Hf O O O O Hf O Hf Hf Hf Hf Hf O O O O O O O O Hf Hf O O O O O O O O Hf Hf O O Hf O Hf O O Hf O Hf O Hf O O Hf O Hf O Hf Hf O Hf O O O Sr O Ta O Sr Ta O O Sr Sr Ta O O O O Ta O O O O O", "tags": "1110001101110111100011001101110100101100111100011110000000010000010000011221121111111212211212212211222212111121112221121222222221121121221211221111111111111111111111", "positions_angstrom": [[8.504, 4.759, 11.777], [2.953, 3.366, 13.826], [6.215, 2.707, 9.136], [8.991, 2.382, 6.2], [5.299, 9.043, 7.099], [9.316, 6.219, 5.114], [3.159, 2.093, 16.543], [8.477, 1.027, 11.705], [4.609, 7.704, 7.682], [2.168, 4.917, 11.234], [5.071, 3.295, 10.075], [1.86, 0.657, 10.436], [9.418, 9.768, 7.461], [9.804, 1.682, 12.447], [7.093, 5.47, 9.659], [2.968, 6.313, 11.136], [4.457, 4.736, 9.531], [3.86, 3.095, 7.987], [1.38, 1.75, 6.559], [6.755, 5.609, 5.106], [2.974, 3.994, 12.301], [4.537, 7.592, 9.288], [10.026, 8.776, 5.113], [5.055, 3.831, 5.847], [5.945, 3.79, 11.395], [8.352, 1.447, 10.1], [8.08, 2.36, 7.554], [3.747, 7.665, 10.707], [9.743, 5.73, 11.26], [9.491, 7.272, 11.743], [10.437, 7.407, 7.311], [7.193, 1.493, 12.528], [5.292, 5.45, 5.78], [2.692, 6.386, 6.131], [2.86, 1.202, 9.293], [8.342, 5.941, 8.74], [4.747, 8.093, 11.903], [9.68, 5.65, 9.627], [0.071, 2.704, 6.472], [8.96, 0.892, 5.495], [2.007, 4.316, 9.698], [2.049, 9.958, 11.512], [0.655, 5.16, 11.776], [9.825, 8.82, 11.324], [9.948, 10.167, 5.963], [8.339, 5.241, 7.299], [8.464, 3.611, 5.281], [7.386, 1.654, 8.82], [8.618, 9.867, 11.624], [0.623, 9.404, 12.11], [6.422, 2.614, 16.322], [4.161, 2.634, 6.465], [5.199, 0.071, 7.614], [8.218, 5.172, 5.68], [0.951, 0.298, 5.96], [2.693, 2.35, 5.793], [10.4, 7.28, 5.681], [2.547, 5.174, 7.224], [3.906, 0.121, 8.592], [10.227, 8.772, 9.738], [8.208, 7.57, 8.58], [5.4, 6.366, 7.147], [3.919, 6.022, 5.096], [6.625, 0.3, 8.321], [1.715, 1.569, 8.122], [3.894, 2.158, 10.263], [4.995, 1.237, 6.488], [9.597, 8.398, 8.311], [3.162, 4.442, 8.552], [3.12, 7.67, 7.025], [1.366, 6.71, 5.279], [6.974, 5.061, 11.207], [2.947, 2.762, 19.224], [1.709, 9.716, 23.899], [1.71, 6.219, 23.904], [10.226, 9.73, 20.26], [6.798, 2.456, 18.388], [1.708, 2.716, 23.9], [6.528, 9.532, 18.442], [5.435, 8.003, 17.775], [1.644, 1.697, 17.769], [0.868, 0.866, 15.843], [0.221, 2.708, 20.23], [5.316, 6.201, 20.172], [5.291, 0.907, 17.935], [4.114, 4.469, 21.89], [9.194, 0.346, 14.704], [9.364, 4.474, 21.889], [2.86, 7.967, 23.475], [8.718, 2.875, 18.259], [1.622, 2.462, 13.909], [9.368, 7.966, 21.89], [2.98, 10.327, 12.737], [2.857, 0.967, 23.472], [6.635, 0.969, 22.086], [3.864, 5.932, 15.862], [0.274, 9.717, 22.37], [5.525, 6.218, 22.374], [0.894, 4.561, 19.454], [9.577, 7.894, 19.729], [9.361, 0.973, 21.887], [1.389, 4.469, 22.085], [9.401, 9.721, 23.838], [9.399, 2.721, 23.84], [6.523, 8.518, 14.008], [9.402, 6.218, 23.846], [7.55, 0.78, 19.416], [2.612, 5.453, 19.561], [9.742, 10.02, 16.46], [6.434, 6.252, 18.288], [6.639, 4.47, 22.084], [0.766, 3.535, 17.657], [7.809, 5.503, 17.04], [5.213, 9.791, 20.121], [4.111, 0.968, 21.89], [6.962, 6.218, 23.903], [4.152, 9.719, 23.848], [5.604, 5.684, 14.819], [4.068, 0.977, 19.745], [8.106, 0.969, 23.472], [2.305, 7.025, 16.812], [4.152, 6.216, 23.843], [8.111, 7.968, 23.474], [1.394, 7.968, 22.084], [2.857, 4.466, 23.474], [6.958, 2.72, 23.901], [6.642, 7.967, 22.086], [5.521, 2.72, 22.374], [6.96, 9.717, 23.9], [9.464, 1.143, 19.758], [10.334, 5.658, 15.534], [5.522, 9.717, 22.375], [4.766, 10.475, 15.225], [7.656, 7.836, 19.183], [0.272, 2.719, 22.371], [10.302, 5.772, 18.087], [8.109, 4.469, 23.473], [1.386, 0.968, 22.083], [9.396, 4.324, 16.854], [0.274, 6.219, 22.374], [5.36, 2.555, 20.194], [4.354, 4.414, 19.658], [4.116, 7.974, 21.893], [4.148, 2.718, 23.842], [10.212, 8.377, 17.871], [2.481, 9.489, 14.89], [2.621, 8.784, 10.547], [10.334, 1.778, 14.306], [2.88, 4.558, 14.918], [6.928, 3.609, 13.98], [4.806, 1.623, 15.945], [7.864, 9.906, 17.062], [0.254, 8.518, 15.451], [3.483, 7.836, 19.457], [5.422, 10.432, 12.806], [5.473, 7.19, 13.542], [6.453, 6.114, 12.263], [10.361, 0.683, 18.062], [9.328, 3.137, 15.106], [3.814, 7.49, 14.528], [0.459, 7.012, 16.607], [4.406, 2.574, 14.183], [6.361, 4.293, 18.907], [2.587, 0.14, 18.747], [4.564, 5.406, 17.672], [0.16, 6.316, 20.342]]}, "structure_after_r2SCAN": {"cell_angstrom": [10.5, 10.5, 29.0], "elements": "O Si O Si O O O Si Si Si Si O O O O O O O Si O O O O O O O O Si Si O O O Si Si Si Si O O O O O Si O Si Si O O Si O O O Si Si Si O O Si O O O O O O O O O O Si Si O O Si O O O O Hf O Hf O Hf O O O O O O O Hf O O O O Hf O Hf Hf Hf Hf Hf O O O O O O O O Hf Hf O O O O O O O O Hf Hf O O Hf O Hf O O Hf O Hf O Hf O O Hf O Hf O Hf Hf O Hf O O O Sr O Ta O Sr Ta O O Sr Sr Ta O O O O Ta O O O O O", "tags": "1110001101110111100011001101110100101100111100011110000000010000010000011221121111111212211212212211222212111121112221121222222221121121221211221111111111111111111111", "positions_angstrom": [[8.505, 4.697, 11.726], [2.618, 3.233, 13.737], [6.189, 2.707, 9.088], [8.991, 2.382, 6.2], [5.299, 9.043, 7.099], [9.316, 6.219, 5.114], [2.627, 1.922, 16.375], [8.308, 0.923, 11.618], [4.609, 7.704, 7.682], [2.118, 4.879, 11.202], [5.047, 3.266, 10.047], [1.842, 0.588, 10.401], [9.418, 9.768, 7.461], [9.604, 1.579, 12.362], [7.09, 5.503, 9.686], [2.998, 6.23, 11.158], [4.45, 4.725, 9.529], [3.86, 3.095, 7.987], [1.38, 1.75, 6.559], [6.755, 5.609, 5.106], [2.827, 3.857, 12.231], [4.522, 7.567, 9.281], [10.026, 8.776, 5.113], [5.055, 3.831, 5.847], [5.932, 3.742, 11.355], [8.332, 1.409, 10.046], [8.08, 2.36, 7.554], [3.734, 7.599, 10.702], [9.711, 5.698, 11.235], [9.431, 7.235, 11.713], [10.437, 7.407, 7.311], [6.962, 1.354, 12.351], [5.292, 5.45, 5.78], [2.692, 6.386, 6.131], [2.844, 1.18, 9.291], [8.342, 5.941, 8.74], [4.769, 7.995, 11.872], [9.684, 5.632, 9.599], [0.071, 2.704, 6.472], [8.96, 0.892, 5.495], [1.976, 4.319, 9.658], [2.004, 9.886, 11.47], [0.631, 5.184, 11.758], [9.768, 8.777, 11.3], [9.948, 10.167, 5.963], [8.339, 5.241, 7.299], [8.464, 3.611, 5.281], [7.364, 1.658, 8.795], [8.515, 9.771, 11.548], [0.564, 9.364, 12.099], [5.931, 2.468, 16.219], [4.161, 2.634, 6.465], [5.199, 0.071, 7.614], [8.218, 5.172, 5.68], [0.951, 0.298, 5.96], [2.693, 2.35, 5.793], [10.4, 7.28, 5.681], [2.547, 5.174, 7.224], [3.906, 0.121, 8.592], [10.237, 8.751, 9.733], [8.208, 7.57, 8.58], [5.4, 6.366, 7.147], [3.919, 6.022, 5.096], [6.625, 0.3, 8.321], [1.715, 1.569, 8.122], [3.86, 2.145, 10.242], [4.995, 1.237, 6.488], [9.597, 8.398, 8.311], [3.162, 4.442, 8.552], [3.12, 7.67, 7.025], [1.366, 6.71, 5.279], [6.971, 5.018, 11.219], [2.354, 2.629, 19.036], [1.017, 9.586, 23.709], [1.018, 6.088, 23.713], [9.613, 9.606, 20.058], [6.242, 2.357, 18.265], [1.016, 2.586, 23.71], [5.934, 9.417, 18.261], [4.849, 7.882, 17.566], [1.094, 1.546, 17.598], [0.412, 0.687, 15.675], [-0.376, 2.565, 20.054], [4.691, 6.095, 19.998], [4.723, 0.79, 17.812], [3.422, 4.339, 21.7], [8.678, 0.356, 14.567], [8.672, 4.344, 21.698], [2.168, 7.837, 23.285], [8.149, 2.792, 18.158], [1.273, 2.357, 13.795], [8.676, 7.836, 21.7], [2.933, 10.227, 12.696], [2.165, 0.837, 23.282], [5.943, 0.839, 21.896], [3.401, 5.87, 15.699], [-0.418, 9.586, 22.18], [4.833, 6.088, 22.184], [0.314, 4.43, 19.302], [8.956, 7.793, 19.548], [8.669, 0.843, 21.697], [0.697, 4.339, 21.895], [8.709, 9.59, 23.648], [8.707, 2.591, 23.649], [6.345, 8.307, 14.18], [8.71, 6.088, 23.655], [6.963, 0.644, 19.244], [2.007, 5.342, 19.39], [9.159, 9.895, 16.265], [5.852, 6.148, 18.162], [5.947, 4.34, 21.894], [0.187, 3.352, 17.503], [7.325, 5.413, 17.026], [4.588, 9.655, 19.939], [3.419, 0.838, 21.699], [6.27, 6.088, 23.712], [3.46, 9.589, 23.657], [5.217, 5.509, 14.798], [3.466, 0.853, 19.587], [7.414, 0.839, 23.281], [1.775, 6.987, 16.449], [3.46, 6.086, 23.653], [7.419, 7.837, 23.284], [0.702, 7.838, 21.894], [2.165, 4.336, 23.284], [6.266, 2.59, 23.711], [5.95, 7.837, 21.895], [4.829, 2.589, 22.183], [6.268, 9.587, 23.71], [8.874, 1.024, 19.558], [9.677, 5.603, 15.306], [4.83, 9.587, 22.184], [4.344, 10.301, 15.182], [7.038, 7.752, 19.033], [-0.42, 2.589, 22.18], [9.926, 5.632, 17.828], [7.417, 4.339, 23.283], [0.694, 0.838, 21.893], [8.893, 4.228, 16.721], [-0.418, 6.089, 22.184], [4.743, 2.44, 20.03], [3.745, 4.295, 19.476], [3.424, 7.844, 21.702], [3.456, 2.588, 23.652], [9.6, 8.206, 17.654], [2.048, 9.294, 14.708], [2.567, 8.678, 10.543], [9.962, 1.709, 14.239], [2.464, 4.456, 14.788], [6.495, 3.452, 13.923], [4.311, 1.458, 15.866], [7.291, 9.77, 16.895], [-0.315, 8.443, 15.22], [2.871, 7.729, 19.276], [5.352, 10.227, 12.919], [5.306, 7.031, 13.565], [6.425, 5.958, 12.373], [9.772, 0.562, 17.849], [8.901, 3.064, 14.975], [3.552, 7.399, 14.335], [-0.096, 6.923, 16.354], [4.042, 2.443, 14.113], [5.741, 4.183, 18.741], [1.994, -0.018, 18.597], [3.965, 5.318, 17.526], [-0.535, 6.163, 20.128]]}, "run_times": ["melt and quench of 2 cells with the learned potential PET-MAD, 64 runs (166 atoms): 3,141 to 6,192 s each on 4 vCPUs (AMD EPYC).", "r²SCAN relaxation, 128 runs (166 atoms): 117 to 1,399 s each on 16 vCPUs (AMD EPYC, Intel Xeon).", "HSE06 single point, 4 runs (166 atoms): 472 to 750 s each on 16 vCPUs (AMD EPYC, Intel Xeon)."]}